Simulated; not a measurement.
{"formula": "Ti4InSn", "space_group": "C2/m", "property": "relaxed structure and formation energy", "method": {"name": "r²SCAN", "program": "dft", "known_error": "On alloys and other crystals with few anions or none in our tests, it missed measured formation enthalpies by 0.05 eV per atom and volumes by 1.5% on average. Its competing phases and elements may have used any of our builds. Put on one zero, their energies agreed within 0.13 meV per atom in nine of ten, but about one magnetic run in fifty ended in another state."}, "notes": ["A learned potential took the relaxation's first steps, and DFT finished it. No distortion of lower symmetry was looked for, except any that an order of spins or orbitals brings, so the crystal may be unstable against one.", "The values with spin–orbit coupling rest on a further run, with no atom moved. All the others leave it out.", "The hull is built from a list of measured and predicted phases of these elements, in the same method. Most of those were relaxed by a learned potential and then loosely by DFT, which in a few left the potential's cell as it was.", "In our tests the cohesive energies of 22 transition metals missed by 0.4 eV per atom on average, and a compound carries its elements' errors in proportion.", "The states at the Fermi level are averaged over about 0.1 eV.", "A label such as Ti1 counts that element's sites, in the structure's order.", "Our list of phases has no other structure of this formula, so none was compared.", "r²SCAN puts grey tin, the reference for Sn, about 0.1 eV per atom too far below white tin, the metal (against the real difference in Mehl et al., arXiv:2010.07168). So a metal's formation energy can be about 0.1 eV too high for each Sn atom, as our fit to measured intermetallics also finds, with a wide scatter. That changes its energy above the hull only where elemental Sn is a competing phase."], "structure": {"cell": {"a": 10.105, "b": 3.151, "c": 7.407, "beta": 111.51}, "sites": [["Ti", "4i", 0.3279, 0, 0.6634], ["Ti", "4i", 0.3286, 0, 0.1649], ["In", "2a", 0, 0, 0], ["Sn", "2c", 0, 0, 0.5]], "relaxed_in": "r²SCAN", "before_relaxation": {"source": "a calculated one from the Alexandria database", "space_group": "C2/m", "cell": {"a": 10.163, "b": 3.146, "c": 7.449, "beta": 111.52}, "sites": [["Ti", "4i", 0.327, 0, 0.6636], ["Ti", "4i", 0.3276, 0, 0.1638], ["In", "2a", 0, 0, 0], ["Sn", "2c", 0, 0, 0.5]]}}, "values": {"formation_energy_eV_per_atom": -0.275, "energy_above_hull_meV_per_atom": 41, "cohesive_energy_eV_per_atom": 4.34, "band_gap_eV": 0.0, "states_at_fermi_level_per_eV_per_atom": 0.64, "unenhanced_sommerfeld_coefficient_mJ_per_K2_per_mol_of_atoms": 1.52, "density_g_per_cm3": 6.43, "volume_Å3_per_atom": 18.29, "magnetic_order": "none", "formation_energy_with_spin_orbit_eV_per_atom": -0.277, "band_gap_with_spin_orbit_eV": 0.0, "states_at_fermi_level_with_spin_orbit_per_eV_per_atom": 0.64, "dimensions_of_bonding": 3, "is_polar": false, "nearest_neighbours_Å": {"Ti–Ti": 2.83, "Ti–Sn": 2.91, "Ti–In": 2.92}, "neighbours": {"Ti1": "7 Ti at 2.83 to 3.23 Å, 3 Sn (2 at 2.92 and 1 at 3.08 Å) and 2 In at 2.92 Å", "Ti2": "7 Ti at 2.84 to 3.23 Å, 2 Sn at 2.91 Å and 3 In (2 at 2.92 and 1 at 3.09 Å)", "In": "10 Ti (8 at 2.92 and 2 at 3.09 Å) and 2 In at 3.15 Å [cuboctahedron]", "Sn": "10 Ti (4 at 2.91, 4 at 2.92 and 2 at 3.08 Å) and 2 Sn at 3.15 Å [cuboctahedron]"}, "shortest_distances_of_other_pairs_Å": {"In–Sn": 3.7}, "lowest_mixture_of_other_formulas": [{"formula": "Ti3Sn", "space_group": "Pm-3n", "share_of_atoms": 0.667, "formation_energy_eV_per_atom": -0.344, "structure_is_by_analogy": true}, {"formula": "TiIn", "space_group": "P4/mmm", "share_of_atoms": 0.333, "formation_energy_eV_per_atom": -0.263, "structure_is_from": "the Materials Project"}], "energy_above_that_mixture_meV_per_atom": 41}, "notes_on_the_results": {"notes": ["The formation energy is relative to ω-Ti (lower in r²SCAN than its usual form), tetragonal In and grey Sn.", "No lower state came from starting with parallel or opposed spins."]}, "run_times": {"relaxation_and_ground_state": ["The learned potential PET-MAD, first guess at the structure, which DFT may not use (6 atoms): 10 s on 4 vCPUs (Intel Xeon).", "r²SCAN single point, 9 runs (6 atoms): from 9 s (288 k-points, light settings) to 19 s (288 k-points, spin-polarised, light settings) on 4 vCPUs (AMD EPYC), summing to 2.4 min.", "r²SCAN single point, 3 runs: from 7 s to 8 s (both of those: 12 atoms, 144 k-points, spin-polarised, light settings) on 16 vCPUs (AMD EPYC), summing to 23 s.", "r²SCAN relaxation (6 atoms, 400 k-points, 7 steps): 8 s on 16 vCPUs (AMD EPYC).", "r²SCAN single point with band energies (6 atoms, 432 k-points, bands at 577 k-points): 10 s on 16 vCPUs (AMD EPYC).", "r²SCAN single point with density of states (6 atoms, 180 k-points, 1,440-point k-mesh for the density of states): 7 s on 16 vCPUs (AMD EPYC).", "r²SCAN+SOC single point with density of states (6 atoms, 180 k-points, 1,440-point k-mesh for the density of states): 26 s on 16 vCPUs (AMD EPYC).", "Together these used 30 vCPU-minutes."]}}